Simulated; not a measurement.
{"formula": "YPS4", "space_group": "I4_1/acd", "property": "electric field gradients and quadrupole couplings", "method": {"name": "r²SCAN", "program": "dft", "known_error": "In our tests on 74 crystals, 83 quadrupole couplings of various elements lay typically 10% from the measured ones, and within 25% four times in five, though small ones can be far off."}, "notes": ["The gradients are for atoms at rest. Vzz is the tensor's principal value of largest size. A coupling is the size of eQVzz/h, for the isotope's tabulated quadrupole moment Q (Stone, IAEA, INDC(NDS)-0833, 2021). A site's number counts its element's sites in the structure's order.", "The remaining notes are on the crystal's structure and ground state.", "The gap in r²SCAN is typically 20 to 30% too narrow, by our tests."], "caution": "Some of these results are doubtful; see the notes after them.", "values": {"sites": {"Y1": {"Vzz_1e21_V_per_m2": 2.49, "asymmetry": 0.0}, "Y2": {"Vzz_1e21_V_per_m2": 1.95, "asymmetry": 0.76}, "P": {"Vzz_1e21_V_per_m2": 0.45, "asymmetry": 0.81}, "S1": {"Vzz_1e21_V_per_m2": 16.3, "asymmetry": 0.35, "Vzz_axis": "towards a neighbouring P", "isotope": "33S", "quadrupole_coupling_size_MHz": 27.3, "highest_NQR_line_MHz": 13.9}, "S2": {"Vzz_1e21_V_per_m2": 17.3, "asymmetry": 0.15, "Vzz_axis": "at right angles to c (towards a neighbouring P)", "isotope": "33S", "quadrupole_coupling_size_MHz": 29.0, "highest_NQR_line_MHz": 14.5}}}, "structure": {"origin_choice": 2, "cell": {"a": 10.74, "c": 19.095}, "sites": [["Y", "8a", 0, 0.25, 0.375], ["Y", "8b", 0, 0.25, 0.125], ["P", "16e", 0.0377, 0, 0.25], ["S", "32g", 0.0661, 0.0043, 0.8391], ["S", "32g", 0.0882, 0.1133, 0.0034]], "relaxed_in": "r²SCAN", "starting_structure": "a measured one from the Crystallography Open Database"}, "ground_state": {"method": "r²SCAN", "program": "dft", "energy_above_hull_meV_per_atom": 0, "magnetic_order": "none"}, "notes_on_the_results": {"notes": ["By Löwdin's projections, S1's p orbital along the axis of Vzz holds 1.20 electrons, and the two across it 1.70 each on average; S2's p orbital along the axis of Vzz holds 1.19 electrons, and the two across it 1.70 each on average. These counts move charge from anions to cations, so they compare only between sites with like neighbours, and to about 0.03 electron. In our tests such counts followed large changes of a gradient, but not always those of about 10%.", "Where the asymmetry is near 1, Vzz's sign and axis say little.", "The remaining notes are on the crystal's structure and ground state.", "Only estimates put some other structures of this formula higher, so one may still be lower. They rest on stored DFT results in the DFT code's r²SCAN+rVV10, shifted by a fit to the scale of the DFT code's r²SCAN. Only the shift depends on structures that a learned potential relaxed."]}, "run_times": {"this_property": ["r²SCAN single point with electric field gradients (48 atoms, 36 k-points): 13 s on 16 vCPUs (AMD EPYC).", "r²SCAN single point (48 atoms, 36 k-points): 22 s on 16 vCPUs (AMD EPYC).", "Together these used 9.3 vCPU-minutes."]}}